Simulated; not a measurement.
{"formula": "C18H22NiO14", "space_group": "P-1", "property": "effective masses", "method": {"name": "r²SCAN+rVV10 without spin–orbit coupling or phonons, as the bare bands' conductivity masses, averaged over each edge's carriers at 300 K", "program": "The DFT code and BoltzTraP2 26.3.1"}, "notes": ["A carrier's mass is the harmonic mean over directions.", "The distance to the next band is the least at one k-point, among the states within 0.1 eV of the edge.", "The moments are held in their order, which a real crystal may have lost at 300 K. Another order, even of nearly the same energy, can halve or double a heavy mass.", "Values are capped at 50 mₑ. A heavier mass is only rough, and the interpolation's noise can make it far too light.", "The remaining notes are on the crystal's structure and ground state.", "Without a U, the gap in r²SCAN+rVV10 of a compound with moments on an open d shell can be several times too narrow.", "r²SCAN+rVV10 can choose the wrong magnetic order, or give one to a crystal that really has none."], "caution": "Some of these results are doubtful; see the notes after them.", "values": {"electron_mass_mₑ": 5.0, "electron_masses_by_direction_mₑ": {"along a": 2.1, "at 6° from b": 8.4, "normal to the ab plane": "over 50"}, "electron_density_of_states_mass_mₑ": 5.8, "effective_density_of_conduction_states_at_300_K_per_cm3": 3.5e+20, "distance_to_the_next_conduction_band_of_its_spin_eV": 0.0, "hole_mass_mₑ": "over 50", "hole_masses_by_direction_mₑ": {"along a": 19, "at 9° from b": "over 50", "at 5° from the normal to the ab plane": "over 50"}, "hole_density_of_states_mass_mₑ": 18, "effective_density_of_valence_states_at_300_K_per_cm3": 1.9e+21, "distance_to_the_next_valence_band_of_its_spin_eV": 0.0}, "structure": {"cell": {"a": 4.856, "b": 5.507, "c": 18.181, "alpha": 98.91, "beta": 94.1, "gamma": 95.91}, "sites": [["Ni", "1a", 0, 0, 0], ["H", "2i", 0.0153, 0.6628, 0.7692], ["H", "2i", 0.1553, 0.6643, 0.8999], ["H", "2i", 0.1987, 0.6308, 0.5149], ["H", "2i", 0.2227, 0.352, 0.9545], ["H", "2i", 0.2729, 0.7781, 0.2499], ["H", "2i", 0.3736, 0.9018, 0.8999], ["H", "2i", 0.3667, 0.2997, 0.6835], ["H", "2i", 0.3643, 0.4056, 0.3343], ["H", "2i", 0.3744, 0.1236, 0.4275], ["H", "2i", 0.4486, 0.2863, 0.015], ["H", "2i", 0.4815, 0.606, 0.189], ["C", "2i", -0.0078, 0.2137, 0.2718], ["C", "2i", -0.0055, 0.7262, 0.432], ["C", "2i", 0.0016, 0.8972, 0.3767], ["C", "2i", 0.1754, 0.784, 0.1342], ["C", "2i", 0.2102, 0.1444, 0.6813], ["C", "2i", 0.2143, -0.0135, 0.7339], ["C", "2i", 0.2027, 0.2516, 0.3296], ["C", "2i", 0.2108, 0.0941, 0.3823], ["C", "2i", 0.3839, 0.7781, 0.1996], ["O", "2i", 0.0471, 0.3577, 0.8702], ["O", "2i", 0.2023, 0.4353, 0.5689], ["O", "2i", 0.2129, 0.7603, 0.4807], ["O", "2i", 0.2572, 0.8125, 0.931], ["O", "2i", 0.2402, 0.9291, 0.0894], ["O", "2i", 0.256, 0.3193, 0.0062], ["O", "2i", 0.4124, 0.0133, 0.7923]], "relaxed_in": "r²SCAN+rVV10", "starting_structure": "a measured one from the Crystallography Open Database"}, "ground_state": {"method": "r²SCAN+rVV10", "program": "dft", "energy_above_hull_meV_per_atom": 154, "magnetic_order": "antiferromagnetic"}, "notes_on_the_results": {"notes": ["Electrons: 2.08 mₑ along a, 8.42 at 6° from b and over 940 normal to the ab plane, with a harmonic mean of 4.99. Their density-of-states mass, with all bands and valleys, is 5.82 mₑ. At the edge's own wavevector, the next band of its spin lies 0.01 eV higher. Among the states within 0.1 eV of the edge, that vertical distance falls to zero.", "Holes: 19.4 mₑ along a, 180 at 9° from b and 740 at 5° from the normal to the ab plane, with a harmonic mean of 51. Their density-of-states mass, with all bands and valleys, is 17.8 mₑ. At the edge's own wavevector, the next band of its spin lies 0.05 eV lower. Among the states within 0.1 eV of the edge, that vertical distance falls to zero.", "The magnetic cell is twice as large as the crystal's primitive cell. That folds the bands, so the next band can be the same one, brought from another wavevector.", "The remaining notes are on the crystal's structure and ground state.", "Its volume ends 7% smaller than in the measured structure from which it began. The calculation leaves out thermal and zero-point expansion."], "on_the_method": {"known_error": "We have no test on magnets or on crystals of molecules or on bands as narrow as its electrons' and holes', whose masses depend strongly on the functional, and whose real carriers often hop as small polarons."}}, "run_times": {"this_property": ["r²SCAN+rVV10 single point with band energies, 8 runs (110 atoms, 48 k-points, spin-polarised): from 25 s (bands at 2 k-points) to 8.4 min (bands at 160 k-points) on 16 vCPUs, summing to 32 min.", "BoltzTraP2, band interpolation and Boltzmann transport (110 atoms, 26 bands, 488 irreducible k-points): 9 s on 4 vCPUs (Intel Xeon).", "Together these used 8.4 vCPU-hours."]}}